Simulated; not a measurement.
{"formula": "Sr3VN3", "space_group": "P6_3/m", "property": "relaxed structure and formation energy", "method": {"name": "r²SCAN", "program": "dft", "known_error": "On compounds other than oxides and halides in our tests, it missed measured formation enthalpies by 0.06 eV per atom and volumes by 1.6% on average. Its competing phases and elements may have used any of our builds. Put on one zero, their energies agreed within 0.13 meV per atom in nine of ten, but about one magnetic run in fifty ended in another state."}, "notes": ["A learned potential took the relaxation's first steps, and DFT finished it. No distortion of lower symmetry was looked for, except any that an order of spins or orbitals brings, so the crystal may be unstable against one.", "The hull is built from a list of measured and predicted phases of these elements, in the same method. Most of those were relaxed by a learned potential and then loosely by DFT, which in a few left the potential's cell as it was.", "In our tests the cohesive energies of 22 transition metals missed by 0.4 eV per atom on average, and a compound carries its elements' errors in proportion.", "The formation energy is relative to fcc Sr (ferromagnetic in r²SCAN, unlike the real metal; the moments lower that metal by about 8 meV per Sr atom), bcc V and N₂ molecules.", "The relaxed crystal is itself among the listed phases, one from the Materials Project."], "caution": "Some of these results are doubtful; see the notes after them.", "structure": {"cell": {"a": 7.706, "c": 5.368}, "sites": [["Sr", "6h", 0.3693, 0.0946, 0.25], ["V", "2c", "1/3", "2/3", 0.25], ["N", "6h", 0.1235, 0.7094, 0.25]], "relaxed_in": "r²SCAN", "before_relaxation": {"source": "a calculated one from the Alexandria database", "space_group": "P6_3/m", "cell": {"a": 7.761, "c": 5.395}, "sites": [["Sr", "6h", 0.3696, 0.0954, 0.25], ["V", "2c", "1/3", "2/3", 0.25], ["N", "6h", 0.1243, 0.7107, 0.25]]}}, "values": {"formation_energy_eV_per_atom": -1.091, "energy_above_hull_meV_per_atom": 70, "cohesive_energy_eV_per_atom": 4.58, "band_gap_eV": 0.48, "gap_is_direct": false, "least_direct_gap_eV": 0.94, "density_g_per_cm3": 4.28, "volume_Å3_per_atom": 19.72, "magnetic_order": "none", "dimensions_of_bonding": 3, "is_polar": false, "nearest_neighbours_Å": {"V–N": 1.8, "Sr–N": 2.6}, "neighbours": {"Sr": "5 N at 2.60 to 2.90 Å", "V": "3 N at 1.80 Å [VN₃ trigonal plane]", "N": "1 V at 1.80 Å and 5 Sr at 2.60 to 2.90 Å"}, "shortest_distances_of_other_pairs_Å": {"Sr–V": 3.17, "Sr–Sr": 3.64}, "lowest_mixture_of_other_formulas": [{"formula": "Sr2VN3", "space_group": "C2/c", "share_of_atoms": 0.857, "formation_energy_eV_per_atom": -1.355, "structure_is_from": "the Materials Project"}, {"formula": "Sr", "share_of_atoms": 0.143}], "energy_above_that_mixture_meV_per_atom": 70}, "notes_on_the_results": {"notes": ["With a gap as narrow as this crystal's, r²SCAN can put the wrong valley lowest, as it does in Ge.", "Through its 5 N, Sr shares edges with 6 Sr and 1 V, and corners with 8 Sr (Sr–N–Sr 79 to 171°) and 3 V. Through its 3 N, V shares edges with 3 Sr, and corners with 9 Sr.", "Another structure of this formula, one built by analogy with a form of Ca₃VN₃, in space group Cmcm, lies 5 meV per atom below the crystal, which counts as a tie, and its volume is about 5% smaller.", "No lower state came from starting with parallel spins.", "The band gap is indirect, from H to K. The least direct gap lies at a point near k = (0.32, 0.31, 0.17). Here k is in the reciprocal axes of the conventional cell.", "In r²SCAN, a gap as narrow as this crystal's is often half the real one, or less."]}, "run_times": {"relaxation_and_ground_state": ["The learned potential PET-OMat, first guess at the structure, which DFT may not use (14 atoms): 11 s on 4 vCPUs (AMD EPYC).", "r²SCAN single point, 5 runs (14 atoms): from 8 s (80 k-points, light settings) to 16 s (288 k-points) on 4 vCPUs (AMD EPYC), summing to 56 s.", "r²SCAN relaxation (14 atoms, 96 k-points, 4 steps): 7 s on 16 vCPUs (AMD EPYC).", "r²SCAN single point with band energies, 2 runs (14 atoms, 96 k-points): 9 s (bands at 67 k-points) and 10 s (bands at 84 k-points) on 16 vCPUs (AMD EPYC).", "r²SCAN single point with band energies (14 atoms, 96 k-points, bands at 21 k-points): 13 s on 4 vCPUs (AMD EPYC).", "Together these used 12 vCPU-minutes."]}}